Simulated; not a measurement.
{"material": "Li(110) on W₂C(111) (ζ-Fe₂N structure)", "family": "metal films on conducting carbides and nitrides", "design": {"metal": "Li(110)", "substrate": "W2C(111)"}, "interface": "Li(110) on W₂C(111) (ζ-Fe₂N structure)", "metal_structure": "bcc", "model": "A clean film on a clean face, at 0 K. It is strained to a common cell with at least six of its atoms to a layer, and never to a smaller one or a multiple of that, even where the two lattices match, so it usually meets the face at many different sites. The work of adhesion is the work to part them, or twice the metal's surface energy if that is less. The contact angle follows from it by the Young–Dupré equation.", "method": "r²SCAN+rVV10 with PAW at 450 eV, in the DFT code. The learned potential PET-MAD searched for the face's reconstruction and the film's placing, and DFT relaxed the lowest that it found, with the ceramic's lower half held and the film's outer layers rigid. There is no dipole correction. Each material's crystal and surface energy, and an insulator's band edges, were calculated once beforehand, and aren't among this design's timed runs.", "check_against_measurements": {"summary": "The work of adhesion was compared with published wetting, mostly read at second hand (Samsonov 1980, Xiao 1996, Nicholas 1998, Frage 2002, and others). Nearly all is of liquid drops, whose works were divided by 0.78, the median ratio of the liquids' measured tensions to the calculated surface energies. Only six pairs on these crystals were scored, too few for a verdict. Changes between Ag, Cu, Co and Ni on TiN were 0.89 J/m² off, against 1.68 for predicting none. The one change of substrate was 2.7 J/m² off, against a single doubtful angle for Co on ZrN, so the least change is supported only for a change of metal. On TiN and TiC, Ag, Cu, Co and Sn came out 0.5 to 1.2 J/m² too high. Pairs that reacted in the laboratory or were disputed were left out, though some are allowed here, such as Co on TiC. The angle was not scored, and the height is unchecked. Those six are all on the rock salt structure. Two that were found later, Cu on Mo₂C and Ag on Ti₂SnC, were missed by 0.1 and 0.2 J/m². The second was calculated to wet fully, so its value is just twice silver's surface energy. The other structures are unchecked, as are films of Sb, Bi and compounds.", "properties": {"work of adhesion": {"bar": "missed, with an error in a change of 1.30 J/m² where at most 0.45 was allowed, on 4 independent changes where 8 were needed", "least_change_taken_as_resolved": "1.5 J/m²"}}}, "caution": "Some of these results are doubtful; see the notes after them.", "work_of_adhesion_J_per_m2": 1.1, "work_to_part_J_per_m2": 2.53, "work_to_part_before_sides_relax_J_per_m2": 2.94, "work_to_part_by_PET_MAD_J_per_m2": 2.17, "given_back_as_sides_relax_J_per_m2": {"film": 0.31, "ceramic": 0.11}, "contact_angle_degrees": 0, "metal_surface_energy_J_per_m2": 0.55, "ceramic_surface_energy_mean_of_both_faces_J_per_m2": 3.06, "first_layer_above_highest_ceramic_atom_angstrom": 1.45, "first_layer_to_nearest_ceramic_atom": {"Li–W": {"least_angstrom": 2.82, "mean_angstrom": 2.91, "film_atoms": 12, "film_atoms_near_the_least": 12, "near_means_within_angstrom": 0.35}, "Li–C": {"least_angstrom": 2.02, "mean_angstrom": 2.73, "film_atoms": 12, "film_atoms_near_the_least": 6, "near_means_within_angstrom": 0.35}}, "in_the_top_angstrom_of_a_cell_of_the_bare_face": "3 W and 3 C", "area_angstrom2": 98.1, "film_principal_strains": [0.0175, -0.0583], "angle_as_laid_between_film_shortest_in_plane_bond_and_face_shortest_repeat_degrees": 51.3, "k_mesh": [4, 2, 1], "crystals": ["W₂C is indexed in Pbcn, with a = 4.710 Å, b = 6.064 Å, c = 5.195 Å, as DFT relaxed it. It started from the Materials Project's entry mp-2034, which PET-MAD relaxed first."], "structure_relaxed_by_PET_MAD": {"cell_angstrom": [[7.013, 0.0, 0.0], [0.685, 13.993, 0.0], [0.0, 0.0, 28.056]], "elements": ["W", "W", "W", "W", "C", "C", "C", "C", "W", "W", "W", "W", "C", "C", "C", "C", "W", "W", "W", "W", "W", "W", "W", "W", "W", "W", "W", "W", "C", "C", "C", "C", "W", "W", "W", "W", "C", "C", "C", "C", "W", "W", "W", "W", "W", "W", "W", "W", "W", "W", "W", "W", "C", "C", "C", "C", "W", "W", "W", "W", "C", "C", "C", "C", "W", "W", "W", "W", "W", "W", "W", "W", "Li", "Li", "Li", "Li", "Li", "Li", "Li", "Li", "Li", "Li", "Li", "Li", "Li", "Li", "Li", "Li", "Li", "Li", "Li", "Li", "Li", "Li", "Li", "Li", "Li", "Li", "Li", "Li", "Li", "Li", "Li", "Li", "Li", "Li", "Li", "Li", "Li", "Li", "Li", "Li", "Li", "Li", "Li", "Li", "Li", "Li", "Li", "Li"], "positions_angstrom": [[0.336, 6.706, 5.623], [4.184, 13.702, 5.623], [2.642, 4.711, 5.773], [6.491, 11.707, 5.773], [2.204, 1.266, 5.622], [6.052, 8.263, 5.622], [0.563, 4.571, 5.5], [4.412, 11.567, 5.5], [5.583, 4.457, 6.158], [2.419, 11.454, 6.158], [0.819, 2.601, 6.373], [4.668, 9.598, 6.373], [4.114, 6.001, 6.308], [0.95, 12.998, 6.308], [5.733, 2.38, 6.342], [2.569, 9.376, 6.342], [3.662, 2.369, 6.717], [0.498, 9.366, 6.717], [5.795, 0.372, 6.924], [2.631, 7.369, 6.924], [1.677, 0.063, 7.44], [5.526, 7.06, 7.44], [0.806, 5.139, 7.73], [4.655, 12.136, 7.73], [3.631, 4.931, 8.267], [7.48, 11.927, 8.267], [5.86, 3.022, 8.517], [2.696, 10.019, 8.517], [3.779, 2.855, 8.732], [0.615, 9.852, 8.732], [2.195, 6.405, 8.719], [6.044, 13.402, 8.719], [1.697, 2.727, 8.983], [5.546, 9.723, 8.983], [3.946, 0.824, 9.302], [0.782, 7.821, 9.302], [0.277, 4.201, 9.532], [4.126, 11.198, 9.532], [1.859, 0.703, 9.532], [5.708, 7.7, 9.532], [6.786, 0.566, 9.764], [3.621, 7.563, 9.769], [5.814, 5.633, 10.02], [2.656, 12.634, 10.006], [1.754, 5.32, 10.498], [5.603, 12.319, 10.513], [3.952, 3.48, 10.746], [0.806, 10.493, 10.742], [6.775, 3.153, 11.242], [3.58, 10.154, 11.24], [2.041, 1.234, 11.622], [5.892, 8.266, 11.583], [6.955, 1.082, 11.83], [3.794, 8.083, 11.823], [6.984, 3.868, 13.389], [3.798, 10.838, 13.367], [4.838, 0.933, 11.936], [1.676, 7.937, 12.008], [3.958, 5.987, 12.22], [0.799, 12.978, 12.205], [3.435, 2.34, 12.688], [7.325, 9.405, 12.595], [1.871, 5.951, 12.601], [5.731, 12.966, 12.681], [6.786, 5.744, 12.526], [3.649, 12.72, 12.509], [2.002, 3.888, 12.843], [5.845, 10.86, 12.886], [4.892, 3.632, 13.325], [1.71, 10.687, 13.388], [6.968, 1.867, 13.725], [3.942, 8.844, 13.715], [9.02, 9.138, 15.747], [10.908, 11.51, 15.275], [7.495, 4.565, 15.23], [9.352, 6.475, 14.544], [13.244, 10.222, 15.54], [6.725, 12.75, 14.679], [8.504, -0.339, 14.635], [9.558, 2.517, 15.093], [12.053, 6.114, 14.818], [6.819, 8.181, 14.223], [11.353, 0.763, 14.568], [5.396, 3.207, 15.927], [6.785, 9.507, 17.998], [8.37, 11.845, 17.056], [6.18, 5.316, 17.779], [8.331, 7.103, 17.518], [10.526, 10.136, 17.842], [12.448, 12.478, 17.644], [6.645, 0.804, 16.582], [8.061, 2.928, 17.677], [10.204, 4.912, 17.137], [11.609, 7.915, 16.657], [9.567, 0.209, 17.436], [11.439, 2.232, 18.001], [8.468, 9.729, 20.1], [10.336, 12.061, 20.1], [8.24, 5.064, 20.1], [10.107, 7.396, 20.1], [11.975, 9.729, 20.1], [6.829, 12.061, 20.1], [8.012, 0.4, 20.1], [9.879, 2.732, 20.1], [11.746, 5.064, 20.1], [6.601, 7.396, 20.1], [11.518, 0.4, 20.1], [6.373, 2.732, 20.1], [6.715, 9.729, 22.556], [8.582, 12.061, 22.556], [6.487, 5.064, 22.556], [8.354, 7.396, 22.556], [10.221, 9.729, 22.556], [12.089, 12.061, 22.556], [6.258, 0.4, 22.556], [8.126, 2.732, 22.556], [9.993, 5.064, 22.556], [11.86, 7.396, 22.556], [9.765, 0.4, 22.556], [11.632, 2.732, 22.556]]}, "structure_relaxed_by_DFT": {"cell_angstrom": [[7.013, 0.0, 0.0], [0.685, 13.993, 0.0], [0.0, 0.0, 28.056]], "elements": ["W", "W", "W", "W", "C", "C", "C", "C", "W", "W", "W", "W", "C", "C", "C", "C", "W", "W", "W", "W", "W", "W", "W", "W", "W", "W", "W", "W", "C", "C", "C", "C", "W", "W", "W", "W", "C", "C", "C", "C", "W", "W", "W", "W", "W", "W", "W", "W", "W", "W", "W", "W", "C", "C", "C", "C", "W", "W", "W", "W", "C", "C", "C", "C", "W", "W", "W", "W", "W", "W", "W", "W", "Li", "Li", "Li", "Li", "Li", "Li", "Li", "Li", "Li", "Li", "Li", "Li", "Li", "Li", "Li", "Li", "Li", "Li", "Li", "Li", "Li", "Li", "Li", "Li", "Li", "Li", "Li", "Li", "Li", "Li", "Li", "Li", "Li", "Li", "Li", "Li", "Li", "Li", "Li", "Li", "Li", "Li", "Li", "Li", "Li", "Li", "Li", "Li"], "positions_angstrom": [[0.336, 6.706, 5.623], [4.184, 13.702, 5.623], [2.642, 4.711, 5.773], [6.491, 11.707, 5.773], [2.204, 1.266, 5.622], [6.052, 8.263, 5.622], [0.563, 4.571, 5.5], [4.412, 11.567, 5.5], [5.583, 4.457, 6.158], [2.419, 11.454, 6.158], [0.819, 2.601, 6.373], [4.668, 9.598, 6.373], [4.114, 6.001, 6.308], [0.95, 12.998, 6.308], [5.733, 2.38, 6.342], [2.569, 9.376, 6.342], [3.662, 2.369, 6.717], [0.498, 9.366, 6.717], [5.795, 0.372, 6.924], [2.631, 7.369, 6.924], [1.677, 0.063, 7.44], [5.526, 7.06, 7.44], [0.806, 5.139, 7.73], [4.655, 12.136, 7.73], [3.631, 4.931, 8.267], [7.48, 11.927, 8.267], [5.86, 3.022, 8.517], [2.696, 10.019, 8.517], [3.779, 2.855, 8.732], [0.615, 9.852, 8.732], [2.195, 6.405, 8.719], [6.044, 13.402, 8.719], [1.697, 2.727, 8.983], [5.546, 9.723, 8.983], [3.946, 0.824, 9.302], [0.782, 7.821, 9.302], [0.277, 4.201, 9.532], [4.126, 11.198, 9.532], [1.859, 0.703, 9.532], [5.708, 7.7, 9.532], [6.781, 0.575, 9.748], [3.617, 7.574, 9.746], [5.828, 5.639, 10.055], [2.664, 12.636, 10.059], [1.765, 5.318, 10.49], [5.611, 12.315, 10.494], [3.966, 3.537, 10.727], [0.797, 10.538, 10.731], [6.772, 3.189, 11.252], [3.601, 10.182, 11.252], [2.018, 1.28, 11.576], [5.862, 8.282, 11.572], [6.938, 1.102, 11.776], [3.771, 8.099, 11.774], [6.965, 3.874, 13.425], [3.784, 10.864, 13.425], [4.821, 0.983, 11.971], [1.652, 7.98, 11.988], [3.932, 6.017, 12.242], [0.756, 13.013, 12.268], [3.443, 2.446, 12.579], [7.28, 9.439, 12.594], [1.829, 5.988, 12.562], [5.668, 12.99, 12.573], [6.742, 5.779, 12.582], [3.576, 12.779, 12.595], [1.986, 3.918, 12.912], [5.817, 10.91, 12.911], [4.895, 3.676, 13.329], [1.711, 10.695, 13.322], [7.086, 1.862, 13.639], [3.92, 8.852, 13.648], [9.031, 9.185, 15.793], [10.921, 11.312, 15.411], [7.227, 4.559, 15.308], [9.156, 6.54, 14.551], [13.908, 11.11, 15.553], [5.904, 13.585, 14.575], [8.098, -0.637, 14.956], [10.014, 3.846, 15.597], [11.902, 6.177, 14.893], [6.758, 8.388, 14.309], [9.981, 1.399, 14.299], [5.482, 2.426, 15.888], [6.609, 9.869, 18.036], [8.635, 12.047, 17.832], [6.01, 5.29, 17.806], [7.866, 7.36, 17.572], [10.177, 9.746, 18.132], [12.005, 12.317, 17.888], [6.353, 0.442, 17.54], [8.029, 3.057, 17.762], [10.033, 5.712, 17.752], [11.792, 8.207, 16.584], [9.69, 0.653, 17.356], [11.364, 2.961, 18.182], [8.335, 9.937, 20.261], [10.203, 12.27, 20.261], [8.107, 5.273, 20.261], [9.974, 7.605, 20.261], [11.842, 9.937, 20.261], [6.696, 12.27, 20.261], [7.879, 0.608, 20.261], [9.746, 2.941, 20.261], [11.613, 5.273, 20.261], [6.468, 7.605, 20.261], [11.385, 0.608, 20.261], [6.24, 2.941, 20.261], [6.582, 9.937, 22.718], [8.449, 12.27, 22.718], [6.354, 5.273, 22.718], [8.221, 7.605, 22.718], [10.088, 9.937, 22.718], [11.956, 12.27, 22.718], [6.126, 0.608, 22.718], [7.993, 2.941, 22.718], [9.86, 5.273, 22.718], [11.727, 7.605, 22.718], [9.632, 0.608, 22.718], [11.499, 2.941, 22.718]]}, "work_of_adhesion_is_capped": "The calculated work to part is larger than the metal's own work of cohesion, so the work of adhesion is the latter. The work to part is the interface's, and a margin of under about 0.1 J/m² doesn't settle which would break first.", "notes_on_the_results": {"warnings": ["The first layer's atoms have moved sideways against one another by 1.3 Å in rms, so that layer has turned or rearranged under the rest of the film, and the results are for that structure. In PET-MAD this placing takes 2.17 J/m² to part, against a median of 2.27 for all 16."]}, "run_times": ["search of a film's placings with PET-MAD (120 atoms): 176 s on 16 vCPUs (Intel Xeon).", "r²SCAN+rVV10 relaxation of a slab, 5 runs (48 to 120 atoms): 21 to 1,283 s each on 16 vCPUs (AMD EPYC, Intel Xeon)."]}